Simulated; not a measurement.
{"formula": "Sc4RuRh3", "space_group": "I4/mmm", "property": "optical response and colour of a metal", "method": {"name": "r²SCAN", "program": "dft", "known_error": "In our tests on 21 metals, its reflectance near 633 nm missed the measured one by 4 percentage points in the median, but by 19 to 28 in copper, TiN and AuAl₂, and in an earlier test by 38 in VN."}, "notes": ["The spectrum is that of independent particles, without local fields or spin–orbit coupling. The free electrons' damping isn't calculated, but taken as 0.1 eV. The transitions between bands are smeared by 0.1 eV, and their lifetimes, which would smooth peaks and dips, are left out.", "A reflectance is a flat surface's at normal incidence, and the colour is that of its mirror reflection in daylight. They and ε are means over polarisations. The film is free-standing and has that mean ε, and the sunlight is AM1.5G. The sphere is far smaller than the wavelength, and a value for a range is a mean over photon energy. The dip is the lowest clear local minimum from 390 to 750 nm, and its place is only rough.", "The lowest plasmon is taken as the first energy at which ε₁ rises through zero with an ε₂ under 2, or under 5 if that zero is sharp. The strongest peak of energy loss can lie far higher. Over 8 eV ε₁ often grazes zero, so the plasmon can be many eV wide, and another zero could have counted. Its energy hasn't been tested against measurement."], "caution": "The crystal's structure or ground state is in some doubt; see the notes after the results.", "values": {"unscreened_plasma_energy_of_free_electrons_eV": 4.85, "polarisation_of_plasmon_and_onset": "none, as they are those of the mean ε", "lowest_plasmon_eV": 10.84, "interband_onset_eV": null, "reflectance_percent": {"450 nm": 34, "550 nm": 42, "633 nm": 57, "650 nm": 59}, "permittivity_at_633_nm": {"ε1": -5.7, "ε2": 11}, "dip_in_reflectance": {"wavelength_nm": 410, "reflectance_percent": 33}, "interband_ε2": {"0.5 eV": 71, "0.75 eV": 58, "1 eV": 44, "1.25 eV": 27, "1.5 eV": 19, "2 eV": 10, "3 eV": 8.4, "5 eV": 14}, "plasmonic_quality_−ε1/ε2_at_633_nm": 0.52, "colour_CIELAB": {"L*": 72, "a*": 7, "b*": 12, "C*": 14}, "sunlight_absorbed_by_an_opaque_piece_percent": 41, "daylight_through_a_10_nm_film_percent": 42, "width_of_hyperbolic_range_eV": 0.0, "absorption_of_a_small_sphere_in_water_um2_per_um3": {"400 to 700 nm": 21, "700 to 1350 nm": 5.2}, "mean_interband_ε2_from_800_to_2500_nm": 44}, "structure": {"cell": {"a": 4.531, "c": 12.81}, "sites": [["Sc", "8g", 0, 0.5, 0.1236], ["Ru", "2a", 0, 0, 0], ["Rh", "2b", 0, 0, 0.5], ["Rh", "4e", 0, 0, 0.25]], "relaxed_in": "r²SCAN", "starting_structure": "a guess, made by putting other elements into another crystal's structure, and relaxing or resizing it with learned potentials"}, "ground_state": {"method": "r²SCAN", "program": "dft", "energy_above_hull_meV_per_atom": 0, "magnetic_order": "none"}, "notes_on_the_results": {"notes": ["The free electrons' plasma energy is 4.85 eV (4.9 across c and 4.8 along c). The mean ε₁ first rises through zero at 2.31 eV, but with an ε₂ of 9.4 that is too damped to count as a plasmon. The lowest zero that is sharp, or has little loss, is the plasmon at 10.84 eV.", "Up to 8 eV, the mean ε₂ of the transitions between bands has local peaks of 75 at 0.6 eV and 21 at 4.3 eV. It is already over 1 at 0.3 eV, the lowest energy that is looked at, so no onset is given. A clear window, in which it stays under 1 just above the plasmon, is looked for only where the plasmon lies under 5 eV.", "At 633 nm, depending on the polarisation, it reflects 56% across c and 59% along c, a contrast of 2 points by the unrounded values.", "Between 0.5 and 5 eV, a small sphere of it in water absorbs with its most prominent peak at 2.16 eV, where its cross-section for each volume is 24 μm² per μm³ and ε is −1.5 + 8.6i for the polarisation that absorbs most. By 5 eV that cross-section has risen further, to 36. The sphere's plasmon needs ε₁ near −3.5 and a small ε₂.", "The remaining notes are on the crystal's structure and ground state.", "Learned potentials relaxed some other structures of this formula and put them higher, and DFT didn't calculate them, so one may still be lower."]}, "run_times": {"this_property": ["r²SCAN single point with independent-particle optics (8 atoms, 512 k-points, 136 bands, k·p interpolation between the k-points): 1.9 min on 4 vCPUs (AMD EPYC)."]}}